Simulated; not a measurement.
{"material": "IrGe on 3C-SiC(001)", "family": "contacts to silicon carbide", "design": {"semiconductor": "3C-SiC", "face": "(001)", "contact": "IrGe"}, "name": "IrGe on 3C-SiC(001)", "semiconductor": "3C-SiC", "semiconductor_face": "(001)", "contact": "IrGe", "contact_structure": "MnP type", "contact_space_group": "Pnma", "spin": "none, so any magnetic order is left out", "terminating_element": null, "segregated_element": null, "method": "Periodic cells of alternating semiconductor and contact, each with two interfaces and its own orientation of the contact, which takes the strain. The learned potential PET-MAD chose each cell's endings and arrangement. Our DFT code then relaxed all but the semiconductor's middle in r²SCAN (PAW, 480 eV). A barrier joins r²SCAN's Fermi level to the bulk's HSE06 band edges through the electrostatic potential in that middle, with spin–orbit coupling in the valence edge. It and the interface energy are means of the cell's two interfaces. The interface energy is against the bulk semiconductor and the strained contact, whose strain energy is the learned potential's, at the chemical potentials given, which are in the middle of any range that is left free, and against the pure element for any added atoms. That with no reservoir has each cell at the potentials that favour it least, of those that the two crystals allow. A relaxation has settled once its forces are under 0.12 eV/Å and the next step promises under 0.03 eV, or once they are under 0.35 eV/Å and two steps have gained under 0.03 eV.", "check_against_measurements": {"summary": "This method failed its comparison with measurements on such contacts. Against 8 published barriers of cleanly laid or reacted contacts on bare 6H-SiC, it was 0.39 eV off (root mean square), and 0.18 eV too high on average. Seven more, on oxygen-covered 3C-SiC, were 0.71 eV too low. Over all 15, the difference between two contacts was 0.51 eV off, which is worse than the 0.41 eV of predicting none, and had the right sign in only 12 of 23 pairs that differ by 0.2 eV or more. Most compounds, and interface energies, are unchecked. The calculated gaps are 0.11 to 0.14 eV under the measured ones in Hara's thesis (Kyoto University). So these values are this method's, and aren't known to be a real contact's.", "properties": {}}, "notes": ["every interface is clean and at 0 K; the search lets the outer 3 to 4 Å of each crystal mix, which for a reactive metal can take up most or all of the contact, as that may be only 11 Å thick", "the search is short and can miss the lowest arrangement, and the barriers have no image lowering or band bending", "the k-mesh is shifted to leave out the zone's centre, so states at a band's very edge aren't sampled; a negative barrier means that the Fermi level lies in the band, and its size is rough", "VASP supplied the band edges' small steps from the k-mesh to the true extrema, and the spin–orbit shift"], "electron_barrier_eV": 0.79, "hole_barrier_eV": 1.43, "hse06_band_gap_eV": 2.22, "interface_energy_J_per_m2": 0.88, "interface_energy_with_no_reservoir_J_per_m2": 1.33, "values_are": "means over the cells", "cells_without_a_result": 0, "barrier_standard_error_eV": 0.19, "barrier_standard_error_is": "from the 0.27 eV by which such a contact's cells usually scatter", "chemical_potentials_against_the_elements_eV": {"Si": -0.36, "C": -0.36, "Ir": -0.33, "Ge": -0.33}, "cells": [{"contact_face": "(100)", "contact_strains_percent": [4.1, -5.4], "area_angstrom2": 66.3, "formula": "C70Ge25Ir31Si78", "electron_barrier_eV": 0.76, "hole_barrier_eV": 1.46, "interface_energy_J_per_m2": 0.93, "rough_electron_barriers_at_the_semiconductors_upper_and_lower_faces_from_the_field_in_its_middle_eV": [0.68, 0.83], "k_mesh": [4, 4, 1], "largest_force_eV_per_angstrom": 0.085, "relaxation_settled": true, "thickest_mixed_layer_angstrom": 0.0, "contact_atoms": 56, "contact_atoms_over_3.6_angstrom_from_the_semiconductors": 34, "structure_from_the_learned_potential": {"lattice_angstrom": [[3.079, 6.157, 0.0], [-9.236, 3.079, 0.0], [2.677, -4.091, 36.988]], "species": ["Ir", "Ir", "Ir", "Ir", "Ir", "Ir", "Ge", "Ge", "Ge", "Ge", "Ge", "Ge", "Ir", "Ir", "Ir", "Ir", "Ir", "Ir", "Si", "Si", "Si", "Si", "Si", "Si", "Si", "Si", "C", "C", "C", "C", "C", "C", "C", "Si", "Si", "Si", "Si", "Si", "Si", "Si", "C", "C", "C", "C", "C", "C", "C", "Si", "Si", "Si", "Si", "Si", "Si", "Si", "C", "C", "C", "C", "C", "C", "C", "Si", "Si", "Si", "Si", "Si", "Si", "Si", "C", "C", "C", "C", "C", "C", "C", "Si", "Si", "Si", "Si", "Si", "Si", "Si", "C", "C", "C", "C", "C", "C", "C", "Si", "Si", "Si", "Si", "Si", "Si", "Si", "C", "C", "C", "C", "C", "C", "C", "Si", "Si", "Si", "Si", "Si", "Si", "Si", "C", "C", "C", "C", "C", "C", "C", "Si", "Si", "Si", "Si", "Si", "Si", "Si", "C", "C", "C", "C", "C", "C", "C", "Si", "Si", "Si", "Si", "Si", "Si", "Si", "C", "C", "C", "C", "C", "C", "C", "Si", "Si", "Si", "Si", "Si", "Si", "Si", "C", "C", "C", "C", "C", "C", "C", "Si", "Si", "Si", "Si", "Si", "Si", "Si", "Ir", "Ir", "Ir", "Ir", "Ir", "Ir", "Ir", "Ge", "Ge", "Ge", "Ge", "Ge", "Ge", "Ge", "Ir", "Ir", "Ir", "Ir", "Ir", "Ir", "Ge", "Ge", "Ge", "Ge", "Ge", "Ge", "Ir", "Ir", "Ir", "Ir", "Ir", "Ir", "Ge", "Ge", "Ge", "Ge", "Ge", "Ge"], "cartesian_positions_angstrom": [[-0.422, 4.072, -15.191], [-5.578, 7.676, -15.144], [-1.52, 1.333, -15.129], [-3.524, 4.438, -15.048], [-2.543, 7.204, -15.066], [-7.58, 4.27, -15.082], [-0.446, 6.269, -14.146], [-7.534, 6.484, -14.13], [-5.531, 3.248, -14.065], [-4.393, 6.203, -13.516], [-1.896, 3.14, -13.489], [0.009, 0.36, -13.409], [-6.184, 7.497, -12.268], [-0.005, 4.484, -12.246], [-3.067, 7.744, -12.175], [-3.161, 1.516, -12.161], [-6.298, 4.614, -12.124], [-3.161, 4.636, -12.122], [0.402, 2.178, -11.928], [1.565, 4.606, -10.42], [-1.557, 1.547, -10.431], [-4.626, 7.7, -10.412], [-1.561, 4.644, -10.404], [-1.585, 7.708, -10.378], [-4.68, 4.613, -10.365], [-7.533, 4.612, -10.169], [1.552, 6.164, -9.312], [-1.54, 3.084, -9.29], [-1.54, 6.164, -9.27], [-4.629, 6.17, -9.257], [-4.639, 3.078, -9.247], [-7.704, 3.046, -9.222], [-7.677, 6.196, -9.202], [0.006, 6.165, -8.203], [-3.078, 3.081, -8.193], [-3.082, 6.155, -8.185], [-0.011, 3.09, -8.177], [3.063, 6.161, -8.174], [-6.154, 3.06, -8.144], [-6.139, 6.183, -8.14], [-3.075, 1.541, -7.097], [-0.002, 4.632, -7.092], [-3.078, 4.618, -7.09], [-0.008, 1.546, -7.089], [-6.156, 4.62, -7.074], [-3.077, 7.684, -7.07], [-6.157, 7.716, -7.062], [-1.54, 4.623, -5.998], [-1.543, 1.543, -5.995], [-1.531, 7.691, -5.993], [-7.701, 4.622, -5.993], [-4.613, 4.614, -5.99], [1.533, 4.624, -5.989], [-4.616, 7.7, -5.98], [-1.54, 3.083, -4.903], [-1.538, 6.157, -4.899], [-7.699, 6.16, -4.901], [1.537, 6.162, -4.899], [-4.616, 3.075, -4.901], [-4.618, 6.156, -4.899], [-7.696, 3.084, -4.897], [0.0, 0.0, -3.81], [0.0, 3.079, -3.81], [-6.157, 3.079, -3.81], [-6.157, 6.157, -3.81], [0.0, 6.157, -3.81], [-3.079, 3.079, -3.81], [-3.079, 6.157, -3.81], [0.0, 1.539, -2.721], [0.0, 4.618, -2.721], [-6.157, 4.618, -2.721], [-6.157, 7.696, -2.721], [-3.079, 1.539, -2.721], [-3.079, 4.618, -2.721], [-3.079, 7.696, -2.721], [-4.618, 7.696, -1.633], [-7.696, 4.618, -1.633], [-4.618, 1.539, -1.633], [-4.618, 4.618, -1.633], [1.539, 4.618, -1.633], [-1.539, 1.539, -1.633], [-1.539, 4.618, -1.633], [-7.696, 3.079, -0.544], [-7.696, 6.157, -0.544], [-4.618, 3.079, -0.544], [-4.618, 6.157, -0.544], [1.539, 6.157, -0.544], [-1.539, 3.079, -0.544], [-1.539, 6.157, -0.544], [-3.079, 6.157, 0.544], [-6.157, 3.079, 0.544], [0.0, 6.157, 0.544], [-3.079, 3.079, 0.544], [-6.157, 6.157, 0.544], [0.0, 0.0, 0.544], [0.0, 3.079, 0.544], [-3.079, 7.696, 1.633], [-6.157, 4.618, 1.633], [-3.079, 1.539, 1.633], [-3.079, 4.618, 1.633], [-6.157, 7.696, 1.633], [0.0, 1.539, 1.633], [0.0, 4.618, 1.633], [-1.539, 4.618, 2.721], [-4.618, 1.539, 2.721], [1.539, 4.618, 2.721], [-1.539, 1.539, 2.721], [-4.618, 4.618, 2.721], [-4.618, 7.696, 2.721], [-7.696, 4.618, 2.721], [-1.539, 6.157, 3.81], [-4.618, 3.079, 3.81], [1.539, 6.157, 3.81], [-1.539, 3.079, 3.81], [-4.618, 6.157, 3.81], [-7.696, 3.079, 3.81], [1.539, 3.079, 3.81], [-0.001, 3.076, 4.898], [0.0, 6.155, 4.898], [-6.157, 6.156, 4.898], [-0.001, -0.002, 4.899], [-3.078, 3.077, 4.898], [-3.077, 6.156, 4.898], [-6.156, 3.079, 4.899], [-3.077, 4.616, 5.987], [-0.001, 4.615, 5.987], [-3.074, 7.696, 5.99], [-3.077, 1.537, 5.99], [-6.158, 7.694, 5.991], [-6.158, 4.619, 5.992], [-0.005, 1.538, 5.991], [-4.614, 7.694, 7.073], [-7.702, 4.62, 7.077], [1.534, 4.614, 7.078], [-4.612, 4.616, 7.076], [-1.538, 4.61, 7.076], [-4.611, 1.535, 7.082], [-1.543, 1.533, 7.086], [-7.698, 3.078, 8.162], [-4.61, 6.156, 8.166], [-1.537, 6.144, 8.17], [-4.604, 3.079, 8.171], [1.529, 6.145, 8.179], [1.525, 3.08, 8.176], [-1.535, 3.076, 8.178], [-6.157, 6.162, 9.234], [-6.152, 3.081, 9.236], [3.078, 6.152, 9.247], [-3.068, 6.154, 9.26], [-0.013, 6.124, 9.274], [-3.064, 3.079, 9.271], [-0.011, 3.072, 9.286], [-6.155, 4.628, 10.306], [-6.155, 7.694, 10.324], [-3.076, 1.515, 10.326], [-3.075, 7.706, 10.324], [0.003, 1.519, 10.357], [-3.064, 4.627, 10.375], [-0.023, 4.591, 10.419], [-7.663, 4.607, 11.425], [-4.634, 4.679, 11.411], [-4.617, 7.725, 11.421], [-4.611, 1.589, 11.417], [1.576, 4.591, 11.451], [-1.547, 1.431, 11.437], [-1.575, 4.6, 11.586], [-4.628, 3.197, 13.191], [-7.589, 3.111, 13.231], [-7.597, 6.116, 13.312], [-1.827, 2.78, 13.27], [-4.66, 6.212, 13.257], [1.58, 5.993, 13.331], [-1.479, 6.432, 13.357], [-0.267, 4.446, 14.138], [-3.023, 4.725, 14.401], [0.071, 1.436, 14.411], [-3.208, 7.676, 14.679], [-5.971, 4.688, 14.758], [-3.049, 1.178, 15.165], [-6.935, 7.526, 15.471], [0.236, 3.226, 16.222], [-1.944, 6.182, 16.252], [-7.169, 3.16, 16.23], [-2.759, 3.257, 16.282], [-4.916, 6.468, 16.189], [-0.964, 0.51, 16.354], [0.172, 5.408, 17.354], [-4.946, 2.368, 17.212], [-6.99, 5.354, 17.345], [-1.284, 2.329, 18.134], [-3.402, 5.35, 18.03], [-5.491, 8.431, 18.076], [0.689, 3.449, 19.079], [-1.374, 6.567, 19.046], [-6.526, 3.401, 19.012], [-3.421, 3.166, 19.047], [-5.491, 6.211, 19.047], [1.693, 6.238, 19.142], [-1.385, 4.367, 20.088], [-3.472, 7.33, 20.064], [0.656, 1.217, 20.132], [-2.926, 1.292, 20.83], [-5.029, 4.277, 20.76], [2.147, 4.284, 20.855]]}, "structure_relaxed_in_r2scan": {"lattice_angstrom": [[3.079, 6.157, 0.0], [-9.236, 3.079, 0.0], [2.701, -4.069, 36.985]], "species": ["Ir", "Ir", "Ir", "Ir", "Ir", "Ir", "Ge", "Ge", "Ge", "Ge", "Ge", "Ge", "Ir", "Ir", "Ir", "Ir", "Ir", "Ir", "Si", "Si", "Si", "Si", "Si", "Si", "Si", "Si", "C", "C", "C", "C", "C", "C", "C", "Si", "Si", "Si", "Si", "Si", "Si", "Si", "C", "C", "C", "C", "C", "C", "C", "Si", "Si", "Si", "Si", "Si", "Si", "Si", "C", "C", "C", "C", "C", "C", "C", "Si", "Si", "Si", "Si", "Si", "Si", "Si", "C", "C", "C", "C", "C", "C", "C", "Si", "Si", "Si", "Si", "Si", "Si", "Si", "C", "C", "C", "C", "C", "C", "C", "Si", "Si", "Si", "Si", "Si", "Si", "Si", "C", "C", "C", "C", "C", "C", "C", "Si", "Si", "Si", "Si", "Si", "Si", "Si", "C", "C", "C", "C", "C", "C", "C", "Si", "Si", "Si", "Si", "Si", "Si", "Si", "C", "C", "C", "C", "C", "C", "C", "Si", "Si", "Si", "Si", "Si", "Si", "Si", "C", "C", "C", "C", "C", "C", "C", "Si", "Si", "Si", "Si", "Si", "Si", "Si", "C", "C", "C", "C", "C", "C", "C", "Si", "Si", "Si", "Si", "Si", "Si", "Si", "Ir", "Ir", "Ir", "Ir", "Ir", "Ir", "Ir", "Ge", "Ge", "Ge", "Ge", "Ge", "Ge", "Ge", "Ir", "Ir", "Ir", "Ir", "Ir", "Ir", "Ge", "Ge", "Ge", "Ge", "Ge", "Ge", "Ir", "Ir", "Ir", "Ir", "Ir", "Ir", "Ge", "Ge", "Ge", "Ge", "Ge", "Ge"], "cartesian_positions_angstrom": [[-0.388, 4.071, -15.176], [-5.589, 7.658, -15.111], [-1.563, 1.376, -15.16], [-3.544, 4.4, -15.028], [-2.538, 7.225, -15.068], [-7.592, 4.297, -15.112], [-0.432, 6.262, -14.157], [-7.542, 6.465, -14.044], [-5.595, 3.253, -14.062], [-4.324, 6.227, -13.533], [-1.903, 3.134, -13.486], [0.006, 0.388, -13.467], [-6.124, 7.523, -12.266], [-0.024, 4.45, -12.252], [-3.038, 7.741, -12.166], [-3.158, 1.482, -12.161], [-6.291, 4.624, -12.122], [-3.174, 4.624, -12.13], [0.294, 2.127, -11.881], [1.565, 4.598, -10.43], [-1.595, 1.535, -10.388], [-4.601, 7.697, -10.393], [-1.566, 4.642, -10.395], [-1.58, 7.706, -10.354], [-4.662, 4.62, -10.346], [-7.543, 4.601, -10.174], [1.552, 6.146, -9.307], [-1.548, 3.086, -9.284], [-1.54, 6.16, -9.266], [-4.626, 6.172, -9.249], [-4.634, 3.08, -9.243], [-7.7, 3.04, -9.218], [-7.677, 6.189, -9.214], [0.002, 6.156, -8.193], [-3.081, 3.081, -8.178], [-3.081, 6.154, -8.174], [-0.009, 3.085, -8.174], [3.064, 6.155, -8.165], [-6.148, 3.061, -8.136], [-6.141, 6.184, -8.14], [-3.074, 1.537, -7.091], [-0.003, 4.625, -7.086], [-3.079, 4.616, -7.081], [-0.006, 1.542, -7.085], [-6.157, 4.621, -7.072], [-3.076, 7.684, -7.064], [-6.155, 7.711, -7.056], [-1.541, 4.621, -5.994], [-1.541, 1.54, -5.994], [-1.532, 7.69, -5.99], [-7.7, 4.621, -5.99], [-4.615, 4.616, -5.987], [1.534, 4.621, -5.988], [-4.615, 7.701, -5.977], [-1.539, 3.08, -4.902], [-1.538, 6.156, -4.898], [-7.699, 6.16, -4.899], [1.537, 6.16, -4.898], [-4.616, 3.075, -4.9], [-4.618, 6.157, -4.897], [-7.696, 3.085, -4.895], [0.0, 0.0, -3.81], [0.0, 3.079, -3.81], [-6.157, 3.079, -3.81], [-6.157, 6.157, -3.81], [0.0, 6.157, -3.81], [-3.079, 3.079, -3.81], [-3.079, 6.157, -3.81], [0.0, 1.539, -2.721], [0.0, 4.618, -2.721], [-6.157, 4.618, -2.721], [-6.157, 7.696, -2.721], [-3.079, 1.539, -2.721], [-3.079, 4.618, -2.721], [-3.079, 7.696, -2.721], [-4.618, 7.696, -1.633], [-7.696, 4.618, -1.633], [-4.618, 1.539, -1.633], [-4.618, 4.618, -1.633], [1.539, 4.618, -1.633], [-1.539, 1.539, -1.633], [-1.539, 4.618, -1.633], [-7.696, 3.079, -0.544], [-7.696, 6.157, -0.544], [-4.618, 3.079, -0.544], [-4.618, 6.157, -0.544], [1.539, 6.157, -0.544], [-1.539, 3.079, -0.544], [-1.539, 6.157, -0.544], [-3.079, 6.157, 0.544], [-6.157, 3.079, 0.544], [0.0, 6.157, 0.544], [-3.079, 3.079, 0.544], [-6.157, 6.157, 0.544], [0.0, 0.0, 0.544], [0.0, 3.079, 0.544], [-3.079, 7.696, 1.633], [-6.157, 4.618, 1.633], [-3.079, 1.539, 1.633], [-3.079, 4.618, 1.633], [-6.157, 7.696, 1.633], [0.0, 1.539, 1.633], [0.0, 4.618, 1.633], [-1.539, 4.618, 2.721], [-4.618, 1.539, 2.721], [1.539, 4.618, 2.721], [-1.539, 1.539, 2.721], [-4.618, 4.618, 2.721], [-4.618, 7.696, 2.721], [-7.696, 4.618, 2.721], [-1.539, 6.157, 3.81], [-4.618, 3.079, 3.81], [1.539, 6.157, 3.81], [-1.539, 3.079, 3.81], [-4.618, 6.157, 3.81], [-7.696, 3.079, 3.81], [1.539, 3.079, 3.81], [-0.001, 3.078, 4.898], [0.0, 6.157, 4.898], [-6.157, 6.156, 4.898], [-0.001, -0.001, 4.9], [-3.078, 3.076, 4.897], [-3.077, 6.156, 4.898], [-6.156, 3.079, 4.9], [-3.076, 4.615, 5.986], [0.001, 4.618, 5.987], [-3.074, 7.697, 5.991], [-3.076, 1.538, 5.992], [-6.158, 7.694, 5.99], [-6.158, 4.62, 5.991], [-0.003, 1.539, 5.992], [-4.615, 7.696, 7.074], [-7.7, 4.623, 7.078], [1.535, 4.616, 7.078], [-4.612, 4.618, 7.075], [-1.538, 4.612, 7.074], [-4.611, 1.537, 7.082], [-1.542, 1.538, 7.086], [-7.694, 3.08, 8.159], [-4.607, 6.157, 8.165], [-1.538, 6.145, 8.166], [-4.601, 3.084, 8.17], [1.528, 6.15, 8.174], [1.526, 3.083, 8.176], [-1.535, 3.083, 8.176], [-6.156, 6.163, 9.235], [-6.148, 3.083, 9.236], [3.078, 6.156, 9.241], [-3.068, 6.158, 9.261], [-0.015, 6.134, 9.27], [-3.062, 3.086, 9.273], [-0.011, 3.076, 9.286], [-6.155, 4.625, 10.307], [-6.152, 7.7, 10.317], [-3.076, 1.526, 10.326], [-3.068, 7.707, 10.331], [-0.003, 1.52, 10.356], [-3.066, 4.634, 10.388], [-0.016, 4.602, 10.413], [-7.674, 4.594, 11.409], [-4.645, 4.681, 11.421], [-4.622, 7.728, 11.404], [-4.608, 1.59, 11.415], [1.58, 4.606, 11.443], [-1.549, 1.422, 11.438], [-1.556, 4.612, 11.573], [-4.613, 3.185, 13.238], [-7.587, 3.102, 13.238], [-7.634, 6.118, 13.289], [-1.835, 2.79, 13.278], [-4.714, 6.217, 13.253], [1.655, 6.013, 13.352], [-1.383, 6.479, 13.384], [-0.251, 4.446, 14.116], [-2.964, 4.812, 14.289], [0.091, 1.443, 14.441], [-3.229, 7.641, 14.631], [-5.99, 4.68, 14.715], [-2.985, 1.244, 15.221], [-6.91, 7.48, 15.393], [0.234, 3.209, 16.212], [-1.907, 6.272, 16.245], [-7.115, 3.149, 16.202], [-2.901, 3.415, 16.234], [-4.918, 6.4, 16.145], [-0.933, 0.433, 16.346], [0.178, 5.411, 17.348], [-4.953, 2.401, 17.254], [-6.971, 5.357, 17.345], [-1.338, 2.346, 18.033], [-3.368, 5.418, 18.032], [-5.472, 8.479, 18.076], [0.675, 3.424, 19.04], [-1.349, 6.57, 19.047], [-6.517, 3.452, 19.009], [-3.405, 3.207, 19.034], [-5.466, 6.238, 19.022], [1.694, 6.267, 19.129], [-1.375, 4.347, 20.065], [-3.454, 7.373, 20.05], [0.652, 1.219, 20.132], [-2.9, 1.308, 20.802], [-5.007, 4.31, 20.762], [2.144, 4.301, 20.768]]}}, {"contact_face": "(110)", "contact_strains_percent": [-2.0, -7.0], "area_angstrom2": 37.9, "formula": "C40Ge16Ir16Si44", "electron_barrier_eV": 0.83, "hole_barrier_eV": 1.4, "interface_energy_J_per_m2": 0.84, "rough_electron_barriers_at_the_semiconductors_upper_and_lower_faces_from_the_field_in_its_middle_eV": [0.68, 0.98], "k_mesh": [4, 4, 1], "largest_force_eV_per_angstrom": 0.069, "relaxation_settled": true, "thickest_mixed_layer_angstrom": 0.0, "contact_atoms": 32, "contact_atoms_over_3.6_angstrom_from_the_semiconductors": 21, "structure_from_the_learned_potential": {"lattice_angstrom": [[6.157, 0.0, 0.0], [0.0, 6.157, 0.0], [-0.583, -1.231, 37.059]], "species": ["Ge", "Ir", "Ir", "Ge", "Ge", "Ir", "Ir", "Ge", "Ge", "Si", "Si", "Si", "Si", "C", "C", "C", "C", "Si", "Si", "Si", "Si", "C", "C", "C", "C", "Si", "Si", "Si", "Si", "C", "C", "C", "C", "Si", "Si", "Si", "Si", "C", "C", "C", "C", "Si", "Si", "Si", "Si", "C", "C", "C", "C", "Si", "Si", "Si", "Si", "C", "C", "C", "C", "Si", "Si", "Si", "Si", "C", "C", "C", "C", "Si", "Si", "Si", "Si", "C", "C", "C", "C", "Si", "Si", "Si", "Si", "C", "C", "C", "C", "Si", "Si", "Si", "Si", "C", "C", "C", "C", "Si", "Si", "Si", "Si", "Ir", "Ir", "Ir", "Ir", "Ge", "Ge", "Ge", "Ge", "Ir", "Ir", "Ge", "Ge", "Ir", "Ir", "Ge", "Ge", "Ir", "Ir", "Ge", "Ge", "Ir", "Ir", "Ge"], "cartesian_positions_angstrom": [[5.912, 4.335, -14.976], [5.164, 2.064, -14.43], [2.085, 5.164, -14.389], [2.824, 2.924, -13.815], [3.816, 0.342, -13.347], [1.511, 1.216, -12.728], [4.652, 4.313, -12.723], [0.754, 5.087, -12.303], [5.638, 2.177, -12.029], [1.93, 1.521, -10.417], [4.238, 4.611, -10.379], [1.864, 4.613, -10.267], [4.296, 1.562, -10.214], [1.542, 3.045, -9.289], [4.618, 6.133, -9.276], [1.576, 0.023, -9.261], [4.581, 3.122, -9.218], [0.014, 6.159, -8.222], [6.152, 3.084, -8.215], [3.087, 6.158, -8.139], [3.059, 3.086, -8.13], [6.152, 1.54, -7.109], [0.012, 4.622, -7.105], [3.078, 1.542, -7.059], [3.071, 4.625, -7.053], [4.63, 4.619, -5.996], [1.527, 1.539, -5.994], [4.626, 1.541, -5.992], [1.53, 4.623, -5.984], [1.534, 0.005, -4.896], [1.535, 3.078, -4.9], [4.622, 0.0, -4.901], [4.622, 3.081, -4.901], [3.079, 3.079, -3.81], [3.079, 0.0, -3.81], [6.157, 3.079, -3.81], [6.157, 0.0, -3.81], [3.079, 4.618, -2.721], [3.079, 1.539, -2.721], [6.157, 4.618, -2.721], [6.157, 1.539, -2.721], [4.618, 1.539, -1.633], [4.618, 4.618, -1.633], [1.539, 1.539, -1.633], [1.539, 4.618, -1.633], [4.618, 3.079, -0.544], [4.618, 0.0, -0.544], [1.539, 3.079, -0.544], [1.539, 0.0, -0.544], [0.0, 0.0, 0.544], [0.0, 3.079, 0.544], [3.079, 0.0, 0.544], [3.079, 3.079, 0.544], [0.0, 1.539, 1.633], [0.0, 4.618, 1.633], [3.079, 1.539, 1.633], [3.079, 4.618, 1.633], [1.539, 4.618, 2.721], [1.539, 1.539, 2.721], [4.618, 4.618, 2.721], [4.618, 1.539, 2.721], [1.539, 0.0, 3.81], [1.539, 3.079, 3.81], [4.618, 0.0, 3.81], [4.618, 3.079, 3.81], [3.079, 3.077, 4.898], [3.079, -0.002, 4.898], [6.158, 3.076, 4.902], [6.158, -0.002, 4.902], [3.08, 4.615, 5.986], [3.079, 1.537, 5.987], [6.159, 4.615, 5.994], [6.158, 1.537, 5.995], [4.614, 4.613, 7.079], [4.613, 1.537, 7.081], [1.546, 4.614, 7.081], [1.546, 1.536, 7.082], [4.611, 6.152, 8.17], [4.609, 3.076, 8.175], [1.548, 6.153, 8.175], [1.548, 3.075, 8.175], [6.155, 6.15, 9.242], [6.158, 3.074, 9.244], [3.083, 6.149, 9.275], [3.079, 3.074, 9.281], [0.004, 1.531, 10.314], [6.149, 4.612, 10.319], [3.094, 1.527, 10.378], [3.072, 4.616, 10.386], [1.522, 1.529, 11.432], [1.496, 4.636, 11.46], [4.666, 1.544, 11.466], [4.645, 4.622, 11.457], [1.412, 3.074, 13.246], [1.362, 0.024, 13.256], [4.734, 3.074, 13.282], [4.763, 0.013, 13.294], [3.012, 4.628, 14.194], [3.096, 1.504, 14.254], [0.193, 3.286, 15.349], [5.574, 0.417, 15.696], [4.453, 4.466, 16.046], [1.57, 1.4, 16.086], [2.169, 5.37, 16.946], [3.275, 2.787, 17.309], [4.047, 0.494, 17.705], [0.803, 3.588, 17.764], [0.219, 1.285, 18.397], [5.265, 4.951, 18.925], [4.578, 2.608, 19.43], [1.502, 5.702, 19.479], [2.227, 3.4, 19.929], [3.226, 0.928, 20.51], [3.949, 4.782, 21.056], [0.915, 1.728, 21.088], [0.134, 5.594, 21.574]]}, "structure_relaxed_in_r2scan": {"lattice_angstrom": [[6.157, 0.0, 0.0], [0.0, 6.157, 0.0], [-0.521, -1.144, 37.005]], "species": ["Ge", "Ir", "Ir", "Ge", "Ge", "Ir", "Ir", "Ge", "Ge", "Si", "Si", "Si", "Si", "C", "C", "C", "C", "Si", "Si", "Si", "Si", "C", "C", "C", "C", "Si", "Si", "Si", "Si", "C", "C", "C", "C", "Si", "Si", "Si", "Si", "C", "C", "C", "C", "Si", "Si", "Si", "Si", "C", "C", "C", "C", "Si", "Si", "Si", "Si", "C", "C", "C", "C", "Si", "Si", "Si", "Si", "C", "C", "C", "C", "Si", "Si", "Si", "Si", "C", "C", "C", "C", "Si", "Si", "Si", "Si", "C", "C", "C", "C", "Si", "Si", "Si", "Si", "C", "C", "C", "C", "Si", "Si", "Si", "Si", "Ir", "Ir", "Ir", "Ir", "Ge", "Ge", "Ge", "Ge", "Ir", "Ir", "Ge", "Ge", "Ir", "Ir", "Ge", "Ge", "Ir", "Ir", "Ge", "Ge", "Ir", "Ir", "Ge"], "cartesian_positions_angstrom": [[5.893, 4.307, -14.978], [5.108, 2.051, -14.408], [2.061, 5.124, -14.395], [2.796, 2.874, -13.903], [3.718, 0.367, -13.299], [1.42, 1.205, -12.759], [4.582, 4.355, -12.74], [0.724, 5.055, -12.327], [5.59, 2.198, -12.029], [1.906, 1.51, -10.442], [4.276, 4.608, -10.389], [1.847, 4.607, -10.286], [4.274, 1.562, -10.213], [1.542, 3.044, -9.304], [4.626, 6.13, -9.287], [1.576, 0.011, -9.274], [4.591, 3.125, -9.226], [0.018, 6.154, -8.223], [6.158, 3.082, -8.214], [3.085, 6.152, -8.145], [3.06, 3.087, -8.135], [6.157, 1.538, -7.112], [0.015, 4.62, -7.105], [3.083, 1.538, -7.066], [3.072, 4.622, -7.055], [4.632, 4.618, -5.998], [1.53, 1.537, -5.996], [4.631, 1.54, -5.996], [1.53, 4.622, -5.986], [1.535, 0.002, -4.896], [1.536, 3.077, -4.901], [4.623, 0.0, -4.902], [4.624, 3.08, -4.902], [3.079, 3.079, -3.81], [3.079, 0.0, -3.81], [6.157, 3.079, -3.81], [6.157, 0.0, -3.81], [3.079, 4.618, -2.721], [3.079, 1.539, -2.721], [6.157, 4.618, -2.721], [6.157, 1.539, -2.721], [4.618, 1.539, -1.633], [4.618, 4.618, -1.633], [1.539, 1.539, -1.633], [1.539, 4.618, -1.633], [4.618, 3.079, -0.544], [4.618, 0.0, -0.544], [1.539, 3.079, -0.544], [1.539, 0.0, -0.544], [0.0, 0.0, 0.544], [0.0, 3.079, 0.544], [3.079, 0.0, 0.544], [3.079, 3.079, 0.544], [0.0, 1.539, 1.633], [0.0, 4.618, 1.633], [3.079, 1.539, 1.633], [3.079, 4.618, 1.633], [1.539, 4.618, 2.721], [1.539, 1.539, 2.721], [4.618, 4.618, 2.721], [4.618, 1.539, 2.721], [1.539, 0.0, 3.81], [1.539, 3.079, 3.81], [4.618, 0.0, 3.81], [4.618, 3.079, 3.81], [3.078, 3.077, 4.899], [3.078, -0.002, 4.9], [6.157, 3.076, 4.903], [6.157, -0.002, 4.903], [3.078, 4.615, 5.99], [3.078, 1.537, 5.99], [6.158, 4.615, 5.997], [6.155, 1.537, 5.999], [4.613, 4.614, 7.083], [4.611, 1.537, 7.087], [1.544, 4.615, 7.086], [1.543, 1.536, 7.086], [4.609, 6.151, 8.174], [4.608, 3.077, 8.179], [1.546, 6.154, 8.178], [1.546, 3.075, 8.179], [6.153, 6.151, 9.249], [6.156, 3.075, 9.253], [3.081, 6.151, 9.282], [3.077, 3.076, 9.288], [0.001, 1.532, 10.327], [6.147, 4.613, 10.332], [3.094, 1.531, 10.386], [3.067, 4.618, 10.393], [1.524, 1.519, 11.426], [1.493, 4.63, 11.472], [4.658, 1.544, 11.479], [4.636, 4.621, 11.454], [1.411, 3.049, 13.262], [1.361, 0.046, 13.265], [4.737, 3.098, 13.299], [4.768, 0.005, 13.3], [2.991, 4.634, 14.132], [3.114, 1.506, 14.224], [0.172, 3.256, 15.367], [5.523, 0.42, 15.735], [4.415, 4.443, 16.005], [1.558, 1.385, 16.057], [2.176, 5.365, 16.906], [3.253, 2.781, 17.332], [4.041, 0.472, 17.729], [0.84, 3.586, 17.769], [0.235, 1.287, 18.396], [5.312, 4.954, 18.932], [4.601, 2.625, 19.385], [1.538, 5.713, 19.463], [2.275, 3.433, 19.917], [3.23, 0.961, 20.479], [3.972, 4.819, 21.038], [0.895, 1.784, 21.0], [0.15, 5.668, 21.561]]}}], "notes_on_the_results": {"notes": ["the search could add or remove atoms at the chemical potentials given, as if from a reservoir, and the interface energy includes what that gained; had the two crystals been their only source, with pure elements left over, the same cells would give 1.33 J/m², or less if those elements reacted in turn"]}, "run_times": ["structure search with the learned potential PET-MAD, 3 runs (116 to 204 atoms): 710 to 1,586 s each on 16 vCPUs (AMD EPYC).", "r²SCAN relaxation in our DFT code, 2 runs (116 to 204 atoms): 87 to 464 s each on 16 vCPUs (AMD EPYC, Intel Xeon).", "r²SCAN single point in our DFT code (204 atoms): 1,444 s on 16 vCPUs (Intel Xeon).", "r²SCAN single point in our DFT code (116 atoms): 94 s on 16 vCPUs (Intel Xeon)."]}